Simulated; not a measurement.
{"formula": "C14H8Cu2N6O", "space_group": "C2/c", "property": "point defect", "of": {"defect": "N vacancy", "site": ["N", "8f", 0.1337, 0.1781, 0.1306]}, "method": {"name": "HSE06 supercell at one k-point, with the atoms held where r²SCAN+rVV10 left them after a search in PBEsol, and corrected for its size", "program": "VASP 6.6.1, with our DFT code for the band gap and the permittivities, and pydefect 0.10.1 for the correction", "known_error": "Seven anion vacancies' levels were 0.5 eV from measured ones on average."}, "notes": ["Charges from +3 to −1 were calculated, in a supercell of 124 atoms whose images lie 9.6 Å apart. There, at one mean-value k-point, away from Γ, VASP relaxed 13 defect structures with PBEsol, and then, with r²SCAN+rVV10, the best at each charge that the defect held. A relaxation stops, often at its first step in the second functional, once it is predicted to gain under 4 meV more in the first or 8 meV in the second, and that gain is counted. One that runs out of steps may have up to 50 meV left. The size correction (after Kumagai and Oba) uses a static permittivity of 3.7 to 4.9 by axis. Of three sites it is on the one that is lowest at a charge of +1, by 0.20 and 2.83 eV in PBEsol. Its other charges were started only there, and on another site its levels may differ.", "Only the nearest neighbours are listed, so longer bonds may be left out.", "The remaining notes are on the crystal's structure and ground state.", "r²SCAN+rVV10 puts Cu's and Ag's filled d levels too high, so such a compound's gap is typically 0.6 to 1.1 eV too narrow, and can close."], "caution": "Some of these results are doubtful; see the notes after them.", "values": {"host_band_gap_eV": 1.84, "stable_charges": [0, -1], "transition_levels": [{"charges": "0/-1", "above_valence_band_eV": 0.93, "below_conduction_band_eV": 0.91}]}, "structure": {"cell": {"a": 9.617, "b": 15.542, "c": 9.269, "beta": 108.59}, "sites": [["Cu", "8f", 0.2116, 0.0508, 0.1653], ["C", "8f", 0.0065, 0.2029, 0.4224], ["C", "8f", 0.0482, 0.289, 0.4387], ["C", "8f", 0.0583, 0.3527, 0.1047], ["C", "8f", 0.1155, 0.2908, 0.7831], ["C", "8f", 0.2055, 0.004, 0.4858], ["C", "8f", 0.2043, 0.3282, 0.1619], ["C", "8f", 0.2361, 0.2408, 0.1701], ["O", "4e", 0, 0.7636, 0.25], ["N", "8f", 0.0754, 0.3713, 0.7713], ["N", "8f", 0.1337, 0.1781, 0.1306], ["N", "8f", 0.2067, 0.026, 0.3654], ["H", "8f", 0.0287, 0.4203, 0.0939], ["H", "8f", 0.0862, 0.1511, 0.4526], ["H", "8f", 0.163, 0.3066, 0.4843], ["H", "8f", 0.209, 0.1244, 0.8036]], "relaxed_in": "r²SCAN+rVV10", "starting_structure": "a measured one from the Crystallography Open Database"}, "ground_state": {"method": "r²SCAN+rVV10", "program": "our DFT code", "energy_above_hull_meV_per_atom": 292, "magnetic_order": "none"}, "notes_on_the_results": {"notes": ["VASP then ran HSE06 on two of the defect's structures and on the perfect cell, with the atoms held. Those are the states that were stable in r²SCAN or might become so, and the hybrid hasn't tested any other charge. The valence-band top is the perfect cell's highest level, moved by r²SCAN's step from its k-point to the true top, and the gap of 1.8 eV is HSE06's by our DFT code.", "As the Fermi level rises through the gap, the defect's charge goes from 0 to −1. (0/−1) lies 0.93 eV above the valence-band top and 0.91 eV below the conduction-band bottom. No positive state was found to be stable in the gap.", "Counting from the valence-band top, the study from r²SCAN+rVV10's energies, in the same gap, has (0/−1) at 0.36 eV.", "At a charge of 0, with one unpaired electron and 51% of the atoms' spin on two C, one H atom nearby moves 1.5 Å towards the site, and then has 1 C at 1.09 Å, while one other H atom moves 0.8 Å towards the site, and two C have formed a bond of 1.46 Å. At a charge of −1, one H atom nearby moves 1.5 Å towards the site, and then has 1 C at 1.09 Å, while one other H atom moves 0.8 Å towards the site, and two C have formed a bond of 1.44 Å.", "At a charge of 0, HSE06 leaves a force of 1.6 eV/Å, net of any in the perfect cell, on an atom, so that state might gain up to some tenths of an eV by relaxing.", "The remaining notes are on the crystal's structure and ground state.", "Its volume ends 5% smaller than in the measured structure from which it began. The calculation leaves out thermal and zero-point expansion."]}, "run_times": {"this_property": ["Our DFT code, r²SCAN single point, 2 runs (62 atoms): 11 s (18 k-points) and 20 s (4×4×4 k-mesh) on 16 vCPUs (AMD EPYC).", "Our DFT code, r²SCAN single point with band energies, 4 runs (62 atoms): from 13 s (30 k-points, bands at 4 k-points) to 33 s (32 k-points, bands at 78 k-points) on 16 vCPUs (AMD EPYC), summing to 87 s.", "Our DFT code, HSE06 single point with band energies (62 atoms, 3×3×3 k-mesh, bands at 4 k-points): 6.1 min on 32 vCPUs (Intel Xeon).", "Our DFT code, r²SCAN DFPT Γ-point phonons, permittivity and Born charges with their ground state (62 atoms, 32 k-points, further k-points of its own for the field's response): 7.9 min on 16 vCPUs (Intel Xeon).", "pydefect, finite-size charge corrections, 13 runs: 2 to 4 s each on 4 vCPUs, summing to 39 s.", "Its runs, timed or not, include those on the perfect crystal, and the semilocal search for the defect's structures."]}}